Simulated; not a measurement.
{"formula": "NdAl3(BO3)4", "space_group": "C2/c", "property": "band gap", "method": {"name": "HSE06, without phonons or spin–orbit coupling", "program": "our DFT code"}, "notes": ["Real 4f levels can lie within the gap, and absorb light below it.", "The remaining notes are on the crystal's structure and ground state.", "Nd is calculated as trivalent, with its 4f electrons held in the core, so their moment and levels are left out. Its PAW file is pslibrary's, regenerated with an added f projector that was set by agreement with VASP."], "values": {"band_gap_eV": 6.9, "gap_type": "direct", "valence_top_at": "Γ", "conduction_bottom_at": "Γ", "least_direct_gap_eV": 6.9}, "structure": {"cell": {"a": 7.262, "b": 9.364, "c": 11.132, "beta": 103.38}, "sites": [["Nd", "4e", 0, 0.0374, 0.25], ["Al", "4e", 0, 0.5894, 0.25], ["Al", "8f", 0.0556, 0.2505, 0.5286], ["B", "8f", 0.1929, 0.3151, 0.2221], ["B", "8f", 0.2483, 0.4711, 0.9943], ["O", "8f", 0.0613, 0.2435, 0.1369], ["O", "8f", 0.0956, 0.099, 0.9387], ["O", "8f", 0.0951, 0.3978, 0.9256], ["O", "8f", 0.1602, 0.2628, 0.7053], ["O", "8f", 0.187, 0.4581, 0.2423], ["O", "8f", 0.2494, 0.1191, 0.4963]], "relaxed_in": "r²SCAN", "starting_structure": "a calculated one from the Materials Project"}, "ground_state": {"method": "r²SCAN", "program": "our DFT code", "energy_above_hull_meV_per_atom": 0, "band_gap_eV": 5.71, "magnetic_order_without_4f_moments": "none"}, "notes_on_the_results": {"on_the_method": {"known_error": "In our tests on 19 crystals other than halides to which it gave over 6 eV, HSE06 missed the measured gap, mostly an edge of absorption, by 0.65 eV on average, and was usually too narrow."}}, "run_times": {"this_property": ["Our DFT code, HSE06 single point with band energies (40 atoms, 18 k-points, bands at 4 k-points): 2.4 min on 16 vCPUs (AMD EPYC)."]}}